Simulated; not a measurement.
{"formula": "Pb3TiO6", "space_group": "Cmc2_1", "property": "effective masses", "method": {"name": "r²SCAN without spin–orbit coupling or phonons, as the bare bands' conductivity masses, averaged over each edge's carriers at 300 K", "program": "The DFT code and BoltzTraP2 26.3.1", "known_error": "In our tests against HSE06 with spin–orbit coupling, r²SCAN's mean masses were 8% off for the electrons of 12 semiconductors and 13% off for the holes of nine, which were mostly too light."}, "notes": ["A carrier's mass is the harmonic mean over directions.", "The distance to the next band is the least at one k-point, among the states within 0.1 eV of the edge.", "Spin–orbit coupling on its heavy atoms can change the masses markedly.", "Coordinates of k are in the reciprocal axes of the conventional cell.", "The remaining notes are on the crystal's structure and ground state.", "The gap in r²SCAN is typically 20 to 30% too narrow, by our tests."], "caution": "Some of these results are doubtful; see the notes after them.", "values": {"electron_mass_mₑ": 0.79, "electron_masses_by_direction_mₑ": {"along a": 0.52, "along c": 0.8, "along b": 1.6}, "electron_density_of_states_mass_mₑ": 0.76, "effective_density_of_conduction_states_at_300_K_per_cm3": 1.7e+19, "conduction_bottom_at": "zone-boundary point k = (0, 1, 0)", "distance_to_the_next_conduction_band_eV": 0.84, "hole_mass_mₑ": 1.7, "hole_masses_by_direction_mₑ": {"along a": 0.84, "along b": 3.6, "along c": 4.1}, "hole_density_of_states_mass_mₑ": 4.4, "effective_density_of_valence_states_at_300_K_per_cm3": 2.3e+20, "valence_top_at": "near k = (0, 0.26, 0.17)", "distance_to_the_next_valence_band_eV": 0.29}, "structure": {"cell": {"a": 9.422, "b": 12.106, "c": 5.428}, "sites": [["Pb", "4a", 0, 0.092, 0], ["Pb", "8b", 0.1904, 0.3976, 0.0466], ["Ti", "4a", 0, 0.2729, 0.5668], ["O", "4a", 0, 0.234, 0.2396], ["O", "4a", 0, 0.4166, 0.5878], ["O", "8b", 0.1464, 0.0172, 0.2752], ["O", "8b", 0.1466, 0.2148, 0.7567]], "relaxed_in": "r²SCAN", "starting_structure": "a calculated one from the Alexandria database"}, "ground_state": {"method": "r²SCAN", "program": "dft", "energy_above_hull_meV_per_atom": 105, "magnetic_order": "none"}, "notes_on_the_results": {"notes": ["HSE06 puts the valence top near k = (0, 0, 0.14), so the holes' masses may differ from these."]}, "run_times": {"this_property": ["r²SCAN single point with band energies, 5 runs (20 atoms, 32 k-points): from 12 s (bands at 42 k-points) to 31 s (bands at 320 k-points) on 16 vCPUs (AMD EPYC), summing to 2.0 min.", "r²SCAN single point with band energies (20 atoms, 32 k-points, bands at 1 k-point): 15 s on 4 vCPUs (AMD EPYC).", "BoltzTraP2, band interpolation and Boltzmann transport (20 atoms, 5 bands, 499 irreducible k-points): 5 s on 4 vCPUs (AMD EPYC).", "Together these used 33 vCPU-minutes."]}}